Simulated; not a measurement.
{"formula": "MgHfNi2Bi2", "space_group": "I-42d", "property": "electric field gradients and quadrupole couplings", "method": {"name": "r²SCAN", "program": "our DFT code", "known_error": "In our tests on 74 crystals, 83 quadrupole couplings of various elements lay typically 10% from the measured ones, and within 25% four times in five, though small ones can be far off."}, "notes": ["The gradients are for atoms at rest. Vzz is the tensor's principal value of largest size. A coupling is the size of eQVzz/h, for the isotope's tabulated quadrupole moment Q (Stone, IAEA, INDC(NDS)-0833, 2021, and for Bi arXiv:2503.19488). The gradients are calculated with harder PAW data than usual, which can change the gradients at elements other than Bi by about a tenth.", "Spin–orbit coupling is left out, which can move the gradients at and beside Hf and Bi. In our tests it moved some heavy elements' by next to nothing, and Bi's in Bi₂Se₃ by over half.", "The gradient at Ni is less sure than the known error says. In our repeats of gradients over 0.3 × 10²¹ V/m² that passed our other checks, our DFT code's and VASP's sizes differed by over a quarter at 17 of 48 sites of Ni and 12 of 44 of Ir, against 4% of all others.", "The remaining notes are on the crystal's structure and ground state.", "The ground state's two gaps alone don't show whether spin–orbit coupling has inverted the bands.", "Without spin–orbit coupling, the gap in r²SCAN of a compound of Pb, Bi or Po can be far wider than the real one, as it is in PbTe and Bi₂Te₃."], "values": {"sites": {"Mg": {"Vzz_1e21_V_per_m2": 0.066, "asymmetry": 0.0, "isotope": "25Mg", "quadrupole_coupling_size_MHz": 0.318, "highest_NQR_line_MHz": 0.095}, "Hf": {"Vzz_1e21_V_per_m2": -1.09, "asymmetry": 0.0, "isotope": "177Hf", "quadrupole_coupling_size_MHz": 88.6, "highest_NQR_line_MHz": 19.0}, "Ni": {"Vzz_1e21_V_per_m2": 2.77, "asymmetry": 0.52, "isotope": "61Ni", "quadrupole_coupling_size_MHz": 10.8, "highest_NQR_line_MHz": 5.66}, "Bi": {"Vzz_1e21_V_per_m2": -13.8, "asymmetry": 0.66, "Vzz_axis": "at right angles to c", "isotope": "209Bi", "quadrupole_coupling_size_MHz": 141, "highest_NQR_line_MHz": 22.6}}}, "structure": {"cell": {"a": 6.198, "c": 12.408}, "sites": [["Mg", "4a", 0, 0, 0], ["Hf", "4b", 0, 0, 0.5], ["Ni", "8d", 0.2671, 0.25, 0.125], ["Bi", "8c", 0, 0, 0.2448]], "relaxed_in": "r²SCAN", "starting_structure": "a calculated one from the Open Quantum Materials Database"}, "ground_state": {"method": "r²SCAN", "program": "our DFT code", "energy_above_hull_meV_per_atom": 0, "magnetic_order": "none"}, "notes_on_the_results": {"notes": ["By Löwdin's projections, Bi's p orbital along the axis of Vzz holds 1.32 electrons, and the two across it 1.35 each on average. These counts move charge from anions to cations, so they compare only between sites with like neighbours, and to about 0.03 electron. In our tests an imbalance of under 0.2 electron followed the gradient poorly."]}, "run_times": {"this_property": ["Our DFT code, r²SCAN single point with electric field gradients (12 atoms, 144 k-points, 800 eV cutoff): 54 s on 4 vCPUs (AMD EPYC).", "Our DFT code, r²SCAN single point (12 atoms, 144 k-points): 30 s on 4 vCPUs (AMD EPYC).", "Together these used 5.6 vCPU-minutes."]}}